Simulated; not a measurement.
{"formula": "ZrTiCuZn", "space_group": "Pma2", "property": "magnetic ground state among collinear orders", "method": {"name": "r²SCAN", "program": "dft", "known_error": "On metals with no moment on V to Ni or in an f shell in our tests, it told rightly whether a magnet has a net moment or is an antiferromagnet in 4 of 7, gave moments to 7 of 18 that have no magnetic order, and made weak magnets' moments several times too large. Its competing phases and elements may have used any of our builds. Put on one zero, their energies agreed within 0.13 meV per atom in nine of ten, but about one magnetic run in fifty ended in another state."}, "notes": ["The moments are spins alone, and a site's is that within a sphere whose radius is about 0.4 of its atom's shortest bond.", "r²SCAN can give a metal moments that are too large, or that the real one lacks, and can choose the wrong order."], "caution": "Some of these results are doubtful; see the notes after them.", "values": {"magnetic_order": "ferromagnetic", "kind_of_order_is_decided_in_this_method": false, "net_moment_μB_per_formula_unit": 1.09, "magnetisation_T": 0.19, "site_moments_μB": {"Zr": 0.19, "Ti": 0.54, "Cu": 0.07}, "spin_polarisation_at_fermi_level_percent": -26, "list_of_orders": [{"order": "parallel spins", "energy_meV_per_magnetic_atom": 0}, {"order": "spins opposed in none of the Zr–Zr pairs at 3.16 Å, all of the Ti–Zr pairs at 3.38 Å and none of the Zr–Zr pairs at 4.47 Å", "energy_meV_per_magnetic_atom": 12.7}, {"order": "spins opposed in half of the Zr–Zr pairs at 3.16 Å, none of the Ti–Zr pairs at 3.38 Å and all of the Zr–Zr pairs at 4.47 Å (0.3 μB on Zr)", "energy_meV_per_magnetic_atom": 12.8}]}, "structure": {"cell": {"a": 4.451, "b": 4.571, "c": 6.425}, "sites": [["Zr", "2c", 0.25, 0.2374, 0], ["Ti", "2c", 0.25, 0.2142, 0.4804], ["Cu", "2c", 0.25, 0.6958, 0.277], ["Zn", "2c", 0.25, 0.7158, 0.7146]], "relaxed_in": "r²SCAN", "starting_structure": "a calculated one from the Alexandria database"}, "ground_state": {"method": "r²SCAN", "program": "dft", "energy_above_hull_meV_per_atom": 55}, "notes_on_the_results": {"notes": ["By their coarse meshes of k-points, the list's energies can be several meV off.", "The polarisation is averaged over about 0.1 eV, and is negative since it favours the minority spin.", "The crystal's relaxation began in space group P4mm with 4 atoms in the primitive cell, and didn't keep that symmetry.", "The magnetic order is undecided, since the lowest states are too close to rank with confidence. One of them has opposed spins and no net moment, and the values are for another.", "This is the lowest state found from nine collinear starts. The list's distances and energies, per Ti, are from rougher runs with fewer k-points, on the structure to which parallel spins first relaxed. With the two compared states relaxed and with the full k-points, the best other state (spins opposed in half of the Zr–Zr pairs at 3.16 Å, none of Ti–Zr at 3.38 Å and half of Zr–Zr at 4.47 Å) lies 2.2 meV per Ti higher. The best other state turns over less often than the simplest orders do, as with two layers up and two down, or unevenly, as with one spin in four. Against parallel spins, the lowest of the simplest lies at +12.8 meV per Ti in the rougher runs. The list leaves out further states, from +13.0 up.", "Parallel spins gain 14.2 meV per Ti by a distortion that changes the crystal's symmetry, to which an opposed order led, and the comparison allows for that."]}}